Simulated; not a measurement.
{"formula": "InNb4S8", "space_group": "F-43m", "property": "electric field gradients and quadrupole couplings", "method": {"name": "r²SCAN", "program": "dft", "known_error": "In our tests on 74 crystals, 83 quadrupole couplings of various elements lay typically 10% from the measured ones, and within 25% four times in five, though small ones can be far off."}, "notes": ["The gradients are for atoms at rest. Vzz is the tensor's principal value of largest size. A coupling is the size of eQVzz/h, for the isotope's tabulated quadrupole moment Q (Stone, IAEA, INDC(NDS)-0833, 2021). A site's number counts its element's sites in the structure's order.", "Spin–orbit coupling is left out, which can move the gradients at and beside In. In our tests it moved some heavy elements' by next to nothing, and Bi's in Bi₂Se₃ by over half."], "caution": "Some of these results are doubtful; see the notes after them.", "values": {"sites": {"In": {"Vzz_1e21_V_per_m2": 0.0}, "Nb": {"Vzz_1e21_V_per_m2": 1.87, "asymmetry": 0.0, "Vzz_axis": "along ⟨111⟩", "isotope": "93Nb", "quadrupole_coupling_size_MHz": 14.4, "highest_NQR_line_MHz": 2.41}, "S1": {"Vzz_1e21_V_per_m2": 6.3, "asymmetry": 0.0, "isotope": "33S", "quadrupole_coupling_size_MHz": 10.6, "highest_NQR_line_MHz": 5.29}, "S2": {"Vzz_1e21_V_per_m2": -1.11, "asymmetry": 0.0, "isotope": "33S", "quadrupole_coupling_size_MHz": 1.86, "highest_NQR_line_MHz": 0.928}}}, "structure": {"cell": {"a": 10.186}, "sites": [["In", "4a", 0, 0, 0], ["Nb", "16e", 0.3956, 0.3956, 0.3956], ["S", "16e", 0.1387, 0.1387, 0.1387], ["S", "16e", 0.63, 0.63, 0.63]], "relaxed_in": "r²SCAN", "starting_structure": "a calculated one from the Alexandria database"}, "ground_state": {"method": "r²SCAN", "program": "dft", "energy_above_hull_meV_per_atom": 33, "magnetic_order": "none"}, "notes_on_the_results": {"notes": ["Among the atoms of Nb, Vzz lies along 4 different directions.", "By Löwdin's projections, Nb's d orbitals hold 4.02 electrons, and dxy + dx²−y² − (dxz + dyz)/2 − dz² is +0.13, with z along the axis of Vzz. These counts move charge from anions to cations, so they compare only between sites with like neighbours, and to about 0.03 electron. A positive imbalance makes Vzz more positive, but uneven p orbitals, which aren't counted, often outweigh it.", "At S1 and S2, a coarser mesh of k-points may change the gradient by up to a quarter, or by 0.04 × 10²¹ V/m² where it is small.", "The remaining notes are on the crystal's structure and ground state.", "The crystal lies 33 meV per atom above another structure of this formula, one built by analogy with a form of NiNb₄S₈, in space group P6_3/mmc.", "The ground state's Fermi level lies about 0.2 eV above a gap of about 0.4 eV, with 1 electron between them for every 13 atoms."]}, "run_times": {"this_property": ["r²SCAN single point with electric field gradients, 2 runs (13 atoms): 17 s (9×9×9 k-mesh) and 22 s (7×7×7 k-mesh) on 4 vCPUs (Intel Xeon).", "r²SCAN single point (13 atoms, 7×7×7 k-mesh): 25 s on 4 vCPUs (Intel Xeon).", "Together these used 4.3 vCPU-minutes."]}}